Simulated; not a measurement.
{"formula": "UGeTe", "space_group": "I4/mmm", "property": "band gap", "method": {"name": "HSE06, without phonons or spin–orbit coupling", "program": "dft", "known_error": "In our tests HSE06 left no gap in two magnets that are measured to have one of about 1 eV or more."}, "notes": ["The calculation keeps the crystal's symmetry, so it could miss a gap that needs orbitals or charges to order, or atoms to pair.", "The remaining notes are on the crystal's structure and ground state.", "A partly filled 5f shell has several states in r²SCAN, and a calculation can end in one that is up to 0.1 eV per atom above the lowest, with another gap and another ranking of the magnetic orders. In our tests, r²SCAN's volumes for metals with moments on uranium ran from 4% too small to 7% too large.", "DFT can miss strong correlation in the 5f bands of uranium, so the real states at the Fermi level may be quite different.", "r²SCAN can give a metal moments that are too large, or that the real one lacks, and can choose the wrong order."], "caution": "The crystal's structure or ground state is in some doubt; see the notes after the results.", "structure": {"cell": {"a": 4.114, "c": 18.142}, "sites": [["U", "4e", 0, 0, 0.1222], ["Ge", "4c", 0, 0.5, 0], ["Te", "4e", 0, 0, 0.3126]], "relaxed_in": "r²SCAN", "starting_structure": "a measured one from the Crystallography Open Database"}, "values": {"band_gap_eV": 0.0}, "ground_state": {"method": "r²SCAN", "program": "dft", "energy_above_hull_meV_per_atom": 40, "band_gap_eV": 0.0, "band_gap_with_spin_orbit_eV": 0.0, "magnetic_order": "antiferromagnetic"}, "notes_on_the_results": {"notes": ["The remaining notes are on the crystal's structure and ground state.", "An estimate puts this formula's other structure higher. It rests on a stored DFT result in the DFT code's r²SCAN.", "The ground state's moments on uranium are the spins alone, without the orbital moments that spin–orbit coupling brings. The real moments on uranium, and their order, may be quite different, and in many such metals they vanish."]}, "run_times": {"this_property": ["HSE06 single point with band energies, 2 runs (12 atoms, 50 k-points, bands at 11 k-points, spin-polarised): 11 min each on 16 vCPUs (AMD EPYC).", "PBEsol+U single point, 3 runs (12 atoms, 16 k-points, spin-polarised): 21 to 25 s each on 4 vCPUs (AMD EPYC), summing to 69 s.", "PBEsol+U search for the lowest filling of the orbitals (12 atoms, 16 k-points, spin-polarised, light settings): 67 s on 4 vCPUs (AMD EPYC).", "HSE06 single point with band energies, with its SCF unconverged, 4 runs (12 atoms, 50 k-points, bands at 11 k-points, spin-polarised): 3.4 to 9.6 min each on 16 vCPUs, summing to 25 min.", "Together these used 13 vCPU-hours."]}}